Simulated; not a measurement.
{"formula": "Cd2Ge2As3P", "space_group": "C2", "property": "surface energy and band edges", "of": {"face": "(1 1 -1)", "terminations": ["P, with CdGe at 0.15 Å beneath it as cut", "As, with Ge at 0.08 Å beneath it as cut"]}, "method": {"name": "r²SCAN+rVV10 on a slab, with HSE06 for the band edges that are marked so", "program": "dft", "known_error": "In our tests on ten faces, ionisation energies were on average 0.4 eV off in HSE06 and 0.8 in r²SCAN, and up to 1.1 and 1.7 too low (MgO), and seven faces' affinities 0.3 and 0.4 eV off on average, and up to 0.9 and 1.2; the surface energy is untested."}, "notes": ["The cut breaks 4.3 Cd–As (2.63 to 2.64 Å), 2.2 Ge–As (2.43 Å) and 2.2 Ge–P (2.34 Å) bonds per nm², for the two new faces together.", "The slab's two sides differ, so its energy and stress are their means, and any pair of numbers is in the order of the terminations.", "The slab is bare and stoichiometric. A learned potential (PET-OMat) chose its cut and starting positions, from which r²SCAN+rVV10 relaxed it, with its middle held. A reconstruction may have been missed."], "caution": "The crystal's structure or ground state is in some doubt; see the notes after the results.", "values": {"mean_surface_energy_J_per_m2": 0.74, "ionisation_energy_eV": [5.04, 5.1], "electron_affinity_eV": [4.6, 4.66], "ionisation_energy_hse06_eV": [5.19, 5.24], "electron_affinity_hse06_eV": [4.37, 4.42], "mean_tensile_surface_stress_averaged_over_directions_N_per_m": 0.9, "outer_atoms_move_out_from_slab_middle_A": [{"P": 0.3}, {"As": 0.4}]}, "structure": {"cell": {"a": 12.538, "b": 5.921, "c": 5.879, "beta": 117.47}, "sites": [["Cd", "4c", 0.1205, 0, 0.8608], ["Ge", "4c", 0.1236, 0.5125, 0.3781], ["As", "2a", 0, 0.2878, 0], ["As", "4c", 0.2505, 0.2608, 0.7244], ["P", "2b", 0, 0.7225, 0.5]], "relaxed_in": "r²SCAN+rVV10", "starting_structure": "a calculated one from the Open Quantum Materials Database", "slab": {"atoms": 40, "thickness_A": 20.9, "surface_cell": {"a": 6.93, "b": 6.97, "gamma": 106.3}}}, "ground_state": {"method": "r²SCAN+rVV10", "program": "dft", "energy_above_hull_meV_per_atom": 2, "magnetic_order": "none"}, "notes_on_the_results": {"notes": ["Another cut of this face gives 0.75 J/m², as the mean of its two sides.", "The remaining notes are on the crystal's structure and ground state.", "In r²SCAN+rVV10, a gap as narrow as this crystal's is often half the real one, or less."]}, "run_times": {"this_property": ["The learned potential PET-OMat, first guess at the structure, which DFT may not use (8 atoms): 8 s on 4 vCPUs (Intel Xeon).", "The learned potential PET-OMat, screening and relaxations of candidate slabs, 3 runs (at most 128 atoms): from 54 s (1 face) to 3.7 min (15 faces) on 16 vCPUs, summing to 5.7 min.", "r²SCAN+rVV10 single point, 24 runs: from 19 s (24 atoms, 9 k-points, cell with vacuum) to 5.7 min (64 atoms, 40 k-points, cell with vacuum) on 16 vCPUs (Intel Xeon), summing to 48 min.", "r²SCAN+rVV10 single point, 2 runs (8 atoms, 175 k-points): 43 to 48 s each on 4 vCPUs (Intel Xeon).", "r²SCAN+rVV10 single point, 2 runs: 28 s (8 atoms, 225 k-points) and 73 s (16 atoms, 105 k-points) on 4 vCPUs (Intel Xeon 6975P-C).", "r²SCAN+rVV10 single point, 2 runs: 23 s (16 atoms, 105 k-points) and 26 s (24 atoms, 25 k-points, cell with vacuum) on 16 vCPUs (AMD EPYC).", "r²SCAN+rVV10 single point (24 atoms, 25 k-points, cell with vacuum): 4 s on one H100 GPU.", "r²SCAN+rVV10 relaxation in a fixed cell, 2 runs (24 atoms, 16 k-points, cell with vacuum): 1.7 min (5 steps) and 4.6 min (7 steps) on 4 vCPUs (Intel Xeon).", "r²SCAN+rVV10 relaxation in a fixed cell, 6 runs (cell with vacuum): from 86 s (48 atoms, 8 k-points, 5 steps) to 7.0 min (64 atoms, 12 k-points, 6 steps) on 16 vCPUs (Intel Xeon), summing to 18 min.", "r²SCAN+rVV10 single point with band energies, 4 runs (cell with vacuum): from 2.9 min (40 atoms, 25 k-points, bands at 20 k-points) to 5.2 min (64 atoms, 15 k-points, bands at 17 k-points) on 16 vCPUs (Intel Xeon), summing to 16 min.", "r²SCAN+rVV10 single point with band energies, 2 runs (8 atoms, bands at 1 k-point): 15 s (75 k-points) and 20 s (5×5×5 k-mesh) on 4 vCPUs (Intel Xeon).", "HSE06 single point with band energies (8 atoms, 75 k-points, bands at 2 k-points): 36 s on 16 vCPUs (AMD EPYC).", "HSE06 single point, 4 runs (cell with vacuum): from 2.1 min (24 atoms, 9 k-points) to 12 min (48 atoms, 6 k-points) on 16 vCPUs (Intel Xeon), summing to 21 min.", "Together these used 30 vCPU-hours and 4 s of an H100.", "These runs were for 6 cuts of its faces together."]}}